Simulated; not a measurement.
{"series": "Capture at the levels of C_Si–N_C in 4H-SiC", "what_changes": "the charge", "about": "These values are gathered from the members' own records, and the series may have further members that aren't given here. A pair of members is compared in the methods that have both. The methods disagree on it if two put it in opposite orders, each by more than any stated margin, and it's otherwise too close to tell if one is within that margin. Signs are counted likewise. A percentage is null where the mean size is within the margin. Agreement between methods doesn't show that they're right.", "quantities": [{"quantity": "the level above the valence band, in eV", "methods_and_checks": ["DFT, in supercells of 120 to 224 sites, with the screened hybrid HSE06, r²SCAN with 1/ε∞ of exact exchange (DD-r²SCAN), the middle-range hybrid HISS and plain r²SCAN. Each has its own band edges and its own curves, along the line between the two charges' minima. A small v is a vacancy. HSE06's levels passed their lab check, missing 55 measured ones, mostly in Si, Ge and GaN, by 0.13 eV on average (10% of the gap), while HISS's and r²SCAN's failed it. HSE06's differences within a host missed by 0.14 eV, nearly their own mean size, its only three in oxides were about 0.4 eV too shallow, and no gate oxide or silicon nitride was checked."], "members": [{"member": "(+1/0)", "note": "It lies on the hexagonal site of C and the quasi-cubic site of Si.", "HSE06": 1.78, "DD-r²SCAN": 1.82, "HISS": 1.96, "r²SCAN": 1.37}, {"member": "(0/-1)", "note": "It lies on the hexagonal site of C and the quasi-cubic site of Si.", "HSE06": 2.85, "DD-r²SCAN": 3.08, "HISS": 3.3, "r²SCAN": 2.49}], "agreement": {"margin": 0.03, "all methods": {"on_each_member's_sign": {"agree": 2, "disagree": 0}, "on_each_pair's_order": {"disagree": 0}}, "DD-r²SCAN against HSE06": {"on_each_member's_sign": {"agree": 2, "disagree": 0}, "on_each_pair's_order": {"disagree": 0}, "mean_difference": 0.135, "mean_absolute_difference_as_percent_of_the_mean_size": 5.8, "mean_absolute_difference_in_changes_between_members_as_percent_of_their_mean_size": 17.8}, "HISS against HSE06": {"on_each_member's_sign": {"agree": 2, "disagree": 0}, "on_each_pair's_order": {"disagree": 0}, "mean_difference": 0.315, "mean_absolute_difference_as_percent_of_the_mean_size": 13.6, "mean_absolute_difference_in_changes_between_members_as_percent_of_their_mean_size": 25.2}, "r²SCAN against HSE06": {"on_each_member's_sign": {"agree": 2, "disagree": 0}, "on_each_pair's_order": {"disagree": 0}, "mean_difference": -0.385, "mean_absolute_difference_as_percent_of_the_mean_size": 16.6, "mean_absolute_difference_in_changes_between_members_as_percent_of_their_mean_size": 4.7}}}, {"quantity": "the mean of the two charges' relaxation energies, in eV", "methods_and_checks": ["DFT, in supercells of 120 to 224 sites, with the screened hybrid HSE06, r²SCAN with 1/ε∞ of exact exchange (DD-r²SCAN), the middle-range hybrid HISS and plain r²SCAN. Each has its own band edges and its own curves, along the line between the two charges' minima. A small v is a vacancy. These missed their lab check: 20 in HSE06, mostly in GaN, were too large by 0.17 eV on average (53% of their mean), as an offset and not a factor, though changes within a host were good to 28%."], "members": [{"member": "(+1/0)", "note": "It lies on the hexagonal site of C and the quasi-cubic site of Si.", "HSE06": 0.37, "DD-r²SCAN": 0.38, "HISS": 0.41, "r²SCAN": 0.35}, {"member": "(0/-1)", "note": "It lies on the hexagonal site of C and the quasi-cubic site of Si.", "HSE06": 0.6, "HISS": 0.73, "r²SCAN": 0.58}]}, {"quantity": "the classical barrier to capturing an electron, in eV, where the level is in the gap and the curves give one under 2.5", "methods_and_checks": ["DFT, in supercells of 120 to 224 sites, with the screened hybrid HSE06, r²SCAN with 1/ε∞ of exact exchange (DD-r²SCAN), the middle-range hybrid HISS and plain r²SCAN. Each has its own band edges and its own curves, along the line between the two charges' minima. A small v is a vacancy. These missed their lab check: half of 16 in HSE06 were 0.12 to 2.3 eV where the measured activation energy is under 0.09, so a high one doesn't show that the real capture is slow."], "members": [{"member": "(+1/0)", "note": "It lies on the hexagonal site of C and the quasi-cubic site of Si."}, {"member": "(0/-1)", "note": "It lies on the hexagonal site of C and the quasi-cubic site of Si.", "HSE06": 0.02, "DD-r²SCAN": 0.01, "HISS": 0.02, "r²SCAN": 0.08}]}, {"quantity": "the classical barrier to capturing a hole, in eV, where the level is in the gap and the curves give one under 2.5", "methods_and_checks": ["DFT, in supercells of 120 to 224 sites, with the screened hybrid HSE06, r²SCAN with 1/ε∞ of exact exchange (DD-r²SCAN), the middle-range hybrid HISS and plain r²SCAN. Each has its own band edges and its own curves, along the line between the two charges' minima. A small v is a vacancy. These missed their lab check: half of 16 in HSE06 were 0.12 to 2.3 eV where the measured activation energy is under 0.09, so a high one doesn't show that the real capture is slow."], "members": [{"member": "(+1/0)", "note": "It lies on the hexagonal site of C and the quasi-cubic site of Si."}, {"member": "(0/-1)", "note": "It lies on the hexagonal site of C and the quasi-cubic site of Si. HSE06's, DD-r²SCAN's and r²SCAN's rest on an extended curve."}]}]}